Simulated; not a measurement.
{"formula": "Cu2GaAlSe4", "space_group": "I-42m", "property": "point defect", "of": {"defect": "Mg on Ga's site"}, "method": {"name": "r²SCAN supercell at one k-point, searched from several starting structures in PBEsol, corrected for its size, and set against HSE06's band edges", "program": "VASP 6.6.1, with our DFT code for the band edges and the permittivity, and pydefect 0.10.1 for the correction", "known_error": "Twenty-four acceptors' levels were 0.26 eV from measured ones on average, and mostly too deep; formation energies were 0.5 eV off for Schottky and Frenkel pairs, nearly all in halides, and a like calculation of neutral oxygen vacancies was 0.8 eV off."}, "notes": ["Charges from +1 to −1 were calculated, in a supercell of 48 atoms whose images lie 10.4 Å apart. There, at one mean-value k-point, away from Γ, VASP relaxed eight defect structures with PBEsol, and then, with r²SCAN, the best at each charge that the defect held. A relaxation stops, often at its first step in the second functional, once it is predicted to gain under 4 meV more in the first or 8 meV in the second, and that gain is counted. One that runs out of steps may have up to 50 meV left. The size correction (after Kumagai and Oba) uses a static permittivity of 9.9 to 10.7 by axis.", "Only the nearest neighbours are listed, so longer bonds may be left out.", "The remaining notes are on the crystal's structure and ground state.", "r²SCAN puts Cu's and Ag's filled d levels too high, so such a compound's gap is typically 0.6 to 1.1 eV too narrow, and can close."], "caution": "Some of these results are doubtful; see the notes after them.", "structure": {"cell": {"a": 5.542, "c": 11.294}, "sites": [["Cu", "4d", 0, 0.5, 0.25], ["Ga", "2a", 0, 0, 0], ["Al", "2b", 0, 0, 0.5], ["Se", "8i", 0.2481, 0.2481, 0.3728]], "relaxed_in": "r²SCAN", "starting_structure": "a calculated one from the Alexandria database"}, "values": {"host_band_gap_eV": 1.37, "stable_charges": [0, -1], "further_charges_may_be_stable": true, "transition_levels": [{"charges": "0/-1", "above_valence_band_eV": null, "below_conduction_band_eV": null}], "formation_energy_with_fermi_level_at_valence_band_top_eV": {"0": null, "-1": 0.68}, "formation_energy_with_fermi_level_in_mid_gap_eV": 0.0, "growth_for_these_energies": {"favours_the_defect": "most", "chemical_potentials_from_elements_at_0_K_eV": {"Mg": -2.47, "Ga": -1.34}, "in_equilibrium_with": ["the phases into which the crystal would decompose, in its place", "solid CuGaSe₂ from the Materials Project", "solid MgSe from the Materials Project", "solid Cu₂GaSe₃ from OQMD"]}}, "ground_state": {"method": "r²SCAN", "program": "our DFT code", "energy_above_hull_meV_per_atom": 13, "magnetic_order": "none"}, "notes_on_the_results": {"notes": ["Aligned by the mean electrostatic potential, HSE06's valence-band top lies 0.63 eV below r²SCAN's, and its conduction-band bottom 0.12 eV above r²SCAN's, whose gap is 0.62 eV with the supercell's settings. Unless it is said below, a deep level stays put while those edges move, so its depth changes by that edge's shift.", "The level (0/−1) isn't settled: at a charge of 0, the search for a trapped hole found only one that has at most a quarter of its orbital on any one atom, and whose depth this method can't give. It isn't known whether the defect can turn positive.", "At a charge of −1, it has 4 Se at 2.54 Å, where Ga had 4 Se at 2.44 Å.", "These energies put the crystal 13 meV per atom above its competing phases of other formulas, which is within the functional's error, so it is taken as level with them, which narrows the chemical potentials' range or fixes them.", "These further numbers aren't settled. By r²SCAN's own states, at 0 and −1, (0/−1) lies 0.07 eV inside the valence band. A carrier in a wide orbital is counted from its band edge there, and moves with it from r²SCAN to HSE06. The energy of a hole in a wide orbital depends on the cell. At its one k-point, the perfect crystal's highest filled level lies 0.27 eV below the valence-band top. At a charge of 0 the search for a trapped hole found one that is bound by 0.24 eV, but only 17% of it lies on its leading atom. The distortion that traps the hole costs 0.08 eV, so that its light would peak at 1.04 eV.", "These numbers aren't settled, and are only for information. With the Fermi level at the valence-band top, the formation energy came out at 0.60 eV or less at a charge of 0. A bound isn't a run's energy, but that of the next charge with a weakly bound carrier added.", "With the Fermi level less than 0.69 eV below the conduction-band bottom its energy is below zero, so it would form until it had pushed the Fermi level back.", "The remaining notes are on the crystal's structure and ground state.", "Another structure of this formula, one from the Materials Project in space group I-4, lies 12 meV per atom below the crystal."]}, "run_times": {"this_property": ["Our DFT code, r²SCAN single point (8 atoms, 75 k-points): 7 s on 4 vCPUs (AMD EPYC).", "Our DFT code, HSE06 single point with band energies (8 atoms, 5×5×5 k-mesh, bands at 1 k-point): 75 s on 16 vCPUs (AMD EPYC).", "Our DFT code, r²SCAN single point with band energies (8 atoms, 147 k-points, bands at 4 k-points): 8 s on 4 vCPUs (AMD EPYC).", "Our DFT code, r²SCAN DFPT Γ-point phonons, permittivity and Born charges with their ground state (8 atoms, 245 k-points, further k-points of its own for the field's response): 2.5 min on 16 vCPUs (Intel Xeon).", "pydefect, finite-size charge corrections, 12 runs: 2 to 3 s each on 4 vCPUs (AMD EPYC), summing to 25 s.", "Its runs, timed or not, include those on the perfect crystal, and any on an element, but not those behind its hull of competing phases."]}}